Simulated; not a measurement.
{"formula": "K3Zr(SO4)F5·H2O", "space_group": "P2_1/c", "property": "electric field gradients and quadrupole couplings", "method": {"name": "r²SCAN", "program": "dft", "known_error": "In our tests on 74 crystals, 83 quadrupole couplings of various elements lay typically 10% from the measured ones, and within 25% four times in five, though small ones can be far off."}, "notes": ["The gradients are for atoms at rest. Vzz is the tensor's principal value of largest size. A coupling is the size of eQVzz/h, for the isotope's tabulated quadrupole moment Q (Stone, IAEA, INDC(NDS)-0833, 2021). A site's number counts its element's sites in the structure's order.", "Our tests had no ²H. Where water or a CH₃, NH₃ or NH₄ group turns, a measured coupling is an average, and can be far smaller.", "The remaining notes are on the crystal's structure and ground state.", "The gap in r²SCAN is typically 20 to 30% too narrow, by our tests."], "caution": "Some of these results are doubtful; see the notes after them.", "structure": {"cell": {"a": 6.693, "b": 16.688, "c": 10.967, "beta": 127.46}, "sites": [["K", "4e", 0.065, 0.1182, 0.4693], ["K", "4e", 0.2932, 0.1626, 0.1848], ["K", "4e", 0.4158, 0.6167, 0.5451], ["Zr", "4e", 0.2249, 0.6938, 0.8011], ["H", "4e", 0.4035, 0.5515, 0.065], ["H", "4e", 0.5187, 0.0091, 0.6965], ["S", "4e", 0.0254, 0.039, 0.8291], ["O", "4e", 0.0398, 0.0923, 0.7237], ["O", "4e", 0.0453, 0.0428, 0.2285], ["O", "4e", 0.1842, 0.5793, 0.677], ["O", "4e", 0.2599, 0.0421, 0.9853], ["O", "4e", 0.366, 0.5212, 0.1245], ["F", "4e", 0.0993, 0.2221, 0.9034], ["F", "4e", 0.1145, 0.7398, 0.9227], ["F", "4e", 0.302, 0.6884, 0.3028], ["F", "4e", 0.4868, 0.6379, 0.0038], ["F", "4e", 0.4888, 0.192, 0.7172]], "relaxed_in": "r²SCAN", "starting_structure": "a measured one from the Crystallography Open Database"}, "values": {"sites": {"K1": {"Vzz_1e21_V_per_m2": 0.67, "asymmetry": 0.29, "Vzz_axis": "at 88° to its shortest bond (to F)", "isotope": "39K", "quadrupole_coupling_size_MHz": 0.976, "highest_NQR_line_MHz": 0.495}, "K2": {"Vzz_1e21_V_per_m2": -1.53, "asymmetry": 0.49, "Vzz_axis": "at 52° to its shortest bond (to F)", "isotope": "39K", "quadrupole_coupling_size_MHz": 2.23, "highest_NQR_line_MHz": 1.16}, "K3": {"Vzz_1e21_V_per_m2": -1.85, "asymmetry": 0.43, "Vzz_axis": "at 46° to its shortest bond (to F)", "isotope": "39K", "quadrupole_coupling_size_MHz": 2.69, "highest_NQR_line_MHz": 1.39}, "Zr": {"Vzz_1e21_V_per_m2": -7.0, "asymmetry": 0.96, "isotope": "91Zr", "quadrupole_coupling_size_MHz": 29.8, "highest_NQR_line_MHz": 7.93}, "H1": {"Vzz_1e21_V_per_m2": 3.81, "asymmetry": 0.12, "isotope": "2H", "quadrupole_coupling_size_MHz": 0.263, "highest_NQR_line_MHz": 0.205}, "H2": {"Vzz_1e21_V_per_m2": 3.94, "asymmetry": 0.12, "isotope": "2H", "quadrupole_coupling_size_MHz": 0.272, "highest_NQR_line_MHz": 0.212}, "S": {"Vzz_1e21_V_per_m2": 2.79, "asymmetry": 0.85, "isotope": "33S", "quadrupole_coupling_size_MHz": 4.69, "highest_NQR_line_MHz": 2.61}, "O1": {"Vzz_1e21_V_per_m2": 13.0, "asymmetry": 0.3, "isotope": "17O", "quadrupole_coupling_size_MHz": 8.02, "highest_NQR_line_MHz": 2.36}, "O2": {"Vzz_1e21_V_per_m2": 12.6, "asymmetry": 0.16, "isotope": "17O", "quadrupole_coupling_size_MHz": 7.81, "highest_NQR_line_MHz": 2.33}, "O3": {"Vzz_1e21_V_per_m2": 12.5, "asymmetry": 0.23, "isotope": "17O", "quadrupole_coupling_size_MHz": 7.77, "highest_NQR_line_MHz": 2.31}, "O4": {"Vzz_1e21_V_per_m2": 12.8, "asymmetry": 0.15, "isotope": "17O", "quadrupole_coupling_size_MHz": 7.94, "highest_NQR_line_MHz": 2.37}, "O5": {"Vzz_1e21_V_per_m2": -14.5, "asymmetry": 0.81, "isotope": "17O", "quadrupole_coupling_size_MHz": 8.98, "highest_NQR_line_MHz": 2.45}, "F1": {"Vzz_1e21_V_per_m2": 3.03, "asymmetry": 0.66}, "F2": {"Vzz_1e21_V_per_m2": 3.99, "asymmetry": 0.29}, "F3": {"Vzz_1e21_V_per_m2": 4.46, "asymmetry": 0.77}, "F4": {"Vzz_1e21_V_per_m2": -3.02, "asymmetry": 0.92}, "F5": {"Vzz_1e21_V_per_m2": 4.75, "asymmetry": 0.63}}}, "ground_state": {"method": "r²SCAN", "program": "dft", "energy_above_hull_meV_per_atom": 2, "magnetic_order": "none"}, "notes_on_the_results": {"notes": ["Where the asymmetry is near 1, Vzz's sign and axis say little."]}, "run_times": {"this_property": ["r²SCAN single point with electric field gradients (68 atoms, 48 k-points): 46 s on 16 vCPUs (AMD EPYC)."]}}